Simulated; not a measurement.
{"formula": "VCuSn2", "space_group": "P4/nmm", "property": "relaxed structure and formation energy", "method": {"name": "r²SCAN", "program": "dft", "known_error": "On magnetic metals in our tests, it missed measured formation enthalpies by 0.08 eV per atom and volumes by 2% on average. Its competing phases and elements may have used any of our builds. Put on one zero, their energies agreed within 0.13 meV per atom in nine of ten, but about one magnetic run in fifty ended in another state."}, "notes": ["The values with spin–orbit coupling rest on a further run, with no atom moved and the spins started along c. All the others leave it out.", "The hull is built from a list of measured and predicted phases of these elements, in the same method. Most of those were relaxed by a learned potential and then loosely by DFT, which in a few left the potential's cell as it was.", "In our tests the cohesive energies of 22 transition metals missed by 0.4 eV per atom on average, and a compound carries its elements' errors in proportion.", "The states at the Fermi level are averaged over about 0.1 eV.", "A label such as Sn1 counts that element's sites, in the structure's order.", "The formation energy is relative to bcc V, fcc Cu and grey Sn.", "Our list of phases has no other structure of this formula, so none was compared.", "r²SCAN puts grey tin, the reference for Sn, about 0.1 eV per atom too far below white tin, the metal (against the real difference in Mehl et al., arXiv:2010.07168). So a metal's formation energy can be about 0.1 eV too high for each Sn atom, as our fit to measured intermetallics also finds, with a wide scatter. That changes its energy above the hull only where elemental Sn is a competing phase.", "r²SCAN can give a metal moments that are too large, or that the real one lacks, and can choose the wrong order."], "caution": "Some of these results are doubtful; see the notes after them.", "values": {"formation_energy_eV_per_atom": 0.114, "energy_above_hull_meV_per_atom": 178, "cohesive_energy_eV_per_atom": 3.66, "band_gap_eV": 0.0, "states_at_fermi_level_per_eV_per_atom": 0.46, "unenhanced_sommerfeld_coefficient_mJ_per_K2_per_mol_of_atoms": 1.1, "density_g_per_cm3": 7.84, "volume_Å3_per_atom": 18.63, "magnetic_order": "antiferromagnetic", "kind_of_order_is_decided_in_this_method": true, "net_moment_μB_per_formula_unit": 0.0, "formation_energy_with_spin_orbit_eV_per_atom": 0.115, "band_gap_with_spin_orbit_eV": 0.0, "states_at_fermi_level_with_spin_orbit_per_eV_per_atom": 0.47, "dimensions_of_bonding": 3, "is_polar": false, "nearest_neighbours_Å": {"Cu–Sn": 2.61, "Sn–Sn": 2.91, "V–Sn": 2.98}, "neighbours": {"V": "8 Sn (4 at 2.98 and 4 at 2.99 Å) and 4 Cu at 3.03 Å [cuboctahedron]", "Cu": "4 Sn at 2.61 Å, 4 Cu at 2.91 Å and 4 V at 3.03 Å [cuboctahedron]", "Sn1": "8 Sn (4 at 2.91 and 4 at 3.46 Å) and 4 V at 2.99 Å [distorted cuboctahedron]", "Sn2": "4 Cu at 2.61 Å, 4 V at 2.98 Å and 4 Sn at 3.46 Å"}, "lowest_mixture_of_other_formulas": [{"formula": "V2Sn", "space_group": "I4/mmm", "share_of_atoms": 0.375, "formation_energy_eV_per_atom": -0.17, "structure_is_from": "OQMD"}, {"formula": "Sn", "share_of_atoms": 0.375}, {"formula": "Cu", "share_of_atoms": 0.25}], "energy_above_that_mixture_meV_per_atom": 178}, "structure": {"origin_choice": 2, "cell": {"a": 4.121, "c": 8.777}, "sites": [["V", "2c", 0.25, 0.25, 0.2533], ["Cu", "2a", 0.75, 0.25, 0], ["Sn", "2b", 0.75, 0.25, 0.5], ["Sn", "2c", 0.25, 0.25, 0.8174]], "relaxed_in": "r²SCAN", "before_relaxation": {"source": "a guess, made by putting other elements into a structure that a learned potential had relaxed, and scaling its cell", "space_group": "P4/nmm", "origin_choice": 2, "cell": {"a": 3.801, "c": 9.431}, "sites": [["V", "2c", 0.25, 0.25, 0.2755], ["Cu", "2a", 0.75, 0.25, 0], ["Sn", "2b", 0.75, 0.25, 0.5], ["Sn", "2c", 0.25, 0.25, 0.8147]]}}, "notes_on_the_results": {"notes": ["DFT reaches this structure both by itself and after a learned potential has taken the relaxation's first steps. No distortion of lower symmetry was looked for, except any that an order of spins or orbitals brings, so the crystal may be unstable against one.", "In its magnetic order, a distortion strains the crystal by up to 2.2% and shifts atoms by up to 0.09 Å, which is averaged out in the structure that is given."]}, "run_times": {"relaxation_and_ground_state": ["The learned potential PET-OMat, first guess at the structure, which DFT may not use (8 atoms): 11 s on 4 vCPUs (AMD EPYC).", "r²SCAN single point, 14 runs: from 7 s (8 atoms, 216 k-points, light settings) to 41 s (8 atoms, 576 k-points, spin-polarised) on 4 vCPUs (AMD EPYC), summing to 5.0 min.", "r²SCAN single point, 6 runs (16 atoms, spin-polarised): from 8 s (108 k-points, light settings) to 20 s (288 k-points) on 16 vCPUs (AMD EPYC), summing to 90 s.", "r²SCAN relaxation, 5 runs (spin-polarised): from 13 s (8 atoms, 294 k-points, 6 steps) to 62 s (16 atoms, 160 k-points, 7 steps) on 16 vCPUs (AMD EPYC), summing to 2.2 min.", "r²SCAN relaxation (8 atoms, 100 k-points, spin-polarised, 5 steps): 17 s on 4 vCPUs (AMD EPYC).", "r²SCAN single point with band energies (16 atoms, 288 k-points, bands at 226 k-points, spin-polarised): 52 s on 16 vCPUs (AMD EPYC).", "r²SCAN single point with density of states (16 atoms, 72 k-points, 576-point k-mesh for the density of states, spin-polarised): 25 s on 16 vCPUs (AMD EPYC).", "r²SCAN+SOC single point with density of states (16 atoms, 72 k-points, 576-point k-mesh for the density of states): 98 s on 16 vCPUs (AMD EPYC).", "Together these used 2.1 vCPU-hours."]}}